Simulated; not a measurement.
{"formula": "Cd0.65Zn0.35SnAs2", "space_group": "I-42d", "property": "random alloy", "of": {"alloy": "Cd1-xZnxSnAs2", "x": 0.35}, "method": {"name": "r²SCAN+rVV10 on a special quasirandom cell of 80 atoms, at 0 K and without the entropy of mixing; the gap is HSE06's without spin–orbit coupling, self-consistent on one k-point, plus what a dense mesh adds in the end members, and with degenerate band edges averaged", "program": "The DFT code, and icet 4.0 for the arrangement", "known_error": "In our tests on 14 alloys of tetrahedral semiconductors, the gap (with spin–orbit coupling, where that was calculated) was on average 0.2 eV narrower than the measured one (mostly at low temperature); outside the nitrides the bowing was on average 0.1 eV off, and usually too small; and six alloys' interaction parameters lay on average 0.03 eV from those fitted to phase diagrams, usually above."}, "notes": ["The distances are means over each shared site's 4 nearest atoms."], "structure": {"cell": {"a": 6.011, "c": 11.904}, "sites": [[{"Cd": 0.65, "Zn": 0.35}, "4a", 0, 0, 0], ["Sn", "4b", 0, 0, 0.5], ["As", "8d", 0.2443, 0.25, 0.125]], "relaxed_in": "r²SCAN+rVV10", "starting_structure": "one between the relaxed CdSnAs2 and ZnSnAs2, both begun in the structure of CdSnAs2, which is a calculated one from the Materials Project"}, "values": {"band_gap_eV": 0.42, "band_gap_with_spin_orbit_eV": 0.34, "gap_type": "direct", "valence_top_at": "Γ", "conduction_bottom_at": "Γ", "bowing_at_this_x_eV": 0.11, "end_members_gaps_in_this_structure_eV": {"CdSnAs2": 0.27, "ZnSnAs2": 0.76}, "mixing_energy_meV_per_atom": 5.6, "interaction_parameter_eV_per_shared_site": 0.098, "formation_energy_eV_per_atom": -0.199, "density_g_per_cm3": 5.63, "volume_Å3_per_atom": 26.89, "volume_above_vegards_law_percent": 0.0, "mean_nearest_neighbour_distances_Å": {"Cd–As": 2.63, "Zn–As": 2.48}}, "ground_state": {"method": "r²SCAN+rVV10", "program": "dft", "energy_above_hull_meV_per_atom": 6}, "notes_on_the_results": {"notes": ["The gap with spin–orbit coupling is HSE06's, less the 0.08 eV by which the coupling raises the valence top in r²SCAN+rVV10 in this cell.", "r²SCAN+rVV10's own gap comes to 0.07 eV, which is too near zero to be told.", "The structure is the supercell's average, in CdSnAs2's symmetry, and the atoms lie up to 0.16 Å from its sites. A learned potential took the relaxation's first steps, and DFT finished it.", "The formation energy is relative to hcp Cd, hcp Zn, grey Sn and grey As."]}, "run_times": {"this_property": ["r²SCAN+rVV10 single point, 4 runs (8 atoms): from 13 s (36 k-points, spin-polarised) to 29 s (432 k-points) on 4 vCPUs (Intel Xeon), summing to 80 s.", "r²SCAN+rVV10 relaxation (8 atoms, 75 k-points, 5 steps): 15 s on 4 vCPUs (Intel Xeon).", "r²SCAN+rVV10 relaxation (8 atoms, 200 k-points, 3 steps): 16 s on 16 vCPUs (Intel Xeon).", "r²SCAN+rVV10 single point with band energies, 2 runs (8 atoms, 200 k-points): 14 s (bands at 112 k-points) and 22 s (bands at 301 k-points) on 16 vCPUs (Intel Xeon).", "r²SCAN+rVV10 single point with band energies, 5 runs: from 5 s (8 atoms, 10 k-points, bands at 4 k-points) to 5.8 min (80 atoms, 1 k-point, bands at 5 k-points) on 4 vCPUs (Intel Xeon), summing to 6.4 min.", "r²SCAN+rVV10 single point with density of states (8 atoms, 75 k-points, 600-point k-mesh for the density of states): 29 s on 4 vCPUs (Intel Xeon).", "r²SCAN+rVV10+SOC single point with density of states (8 atoms, 75 k-points, 600-point k-mesh for the density of states): 40 s on 16 vCPUs (AMD EPYC).", "r²SCAN+rVV10+SOC single point with band energies, 2 runs: 23 s (8 atoms, 75 k-points, bands at 9 k-points) and 5.3 min (80 atoms, 1 k-point, bands at 1 k-point) on 16 vCPUs (Intel Xeon).", "r²SCAN+rVV10+SOC single point with band energies, 2 runs (8 atoms, 10 k-points, bands at 4 k-points): 12 to 22 s each on 4 vCPUs (Intel Xeon).", "The learned potential PET-MAD, first guess at the structure, which DFT may not use (8 atoms): 13 s on 4 vCPUs (AMD EPYC).", "r²SCAN+rVV10 single point, 9 runs (8 atoms): from 6 s (75 k-points, light settings) to 16 s (80 k-points) on 4 vCPUs (AMD EPYC), summing to 1.8 min.", "r²SCAN+rVV10 relaxation, 2 runs (8 atoms, 5 steps): 11 s (75 k-points) and 13 s (5×5×5 k-mesh) on 4 vCPUs (AMD EPYC).", "r²SCAN+rVV10 relaxation (80 atoms, 2×2×2 k-mesh, 4 steps): 2.0 min on 16 vCPUs (AMD EPYC).", "r²SCAN+rVV10 single point with band energies, 2 runs (8 atoms, 147 k-points): 8 s (bands at 3 k-points) and 20 s (bands at 70 k-points) on 4 vCPUs (AMD EPYC).", "The learned potential PET-MAD, relaxations of the shaken end members, with the choice of their supercell (80 atoms): 66 s on 4 vCPUs (AMD EPYC).", "HSE06 single point with band energies, 4 runs (8 atoms, bands at 4 k-points): from 79 s (75 k-points) to 2.1 min (10 k-points) on 4 vCPUs (Intel Xeon), summing to 7.3 min.", "icet and the learned potential PET-MAD, search for a special quasirandom structure, and its relaxation to start DFT from (80 atoms): 46 s on 4 vCPUs (AMD EPYC).", "HSE06 single point with unfolded bands (80 atoms, 1 k-point, bands at 1 k-point): 17 min on 32 vCPUs (AMD EPYC).", "HSE06 single point with unfolded bands (80 atoms, 1 k-point, bands at 1 k-point): 22 min on 60 vCPUs (Intel Xeon).", "Together these used 35 vCPU-hours.", "Of these, the runs added for a random alloy's supercell (methods run: r²SCAN+rVV10, a learned potential, HSE06, r²SCAN+rVV10+SOC) used 34 vCPU-hours.", "A calculation may also rest on runs that weren't added for it.", "Its runs, timed or not, include those on its pure end members."]}}